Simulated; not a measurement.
{"material": "amorphous Ga₂Ge₂O₇ on monolayer WSe₂", "family": "amorphous insulators on monolayer channels", "design": {"channel": "WSe2", "host": "Ga", "guest": "Ge", "share": 0.5, "nitrogen": 0}, "what": "one periodic stack of amorphous Ga₂Ge₂O₇ and monolayer WSe₂, with two interfaces", "formula": "Ga26W12Ge26H8O95Se24", "method": "A stack is periodic, with one perfect trigonal prismatic sheet of 12 formula units between the two faces of a film of the insulator. The film was melted and quenched alone by the learned potential PET-MAD, with every mass set to 25 u, and four hydrogens on each face, which extra anions balance (two H₂O in an oxide). Restraints kept it within 21 Å, the anions apart, and each hydrogen on an anion near its face. That potential, with D3's dispersion, laid the sheet on the film and set the stack's height. Then r²SCAN+rVV10 relaxed its atoms for up to about eight steps at Γ, and r²SCAN at one other k-point lined up the sheet and the film's middle by the potentials at their atoms. The insulator's edges are medians over 6 cells of the glass alone, which PET-MAD quenched and r²SCAN relaxed. They are from PBE0 with 1/ε∞ of exact exchange, in one snapshot of PET-MAD's zero-point and 300 K vibrations. The sheet is cut from the 2H crystal, as r²SCAN+rVV10 relaxes that. Its edges are the free sheet's in HSE06, each moved as spin–orbit coupling moves r²SCAN's. The code is our DFT code, but for the crystal, the spin–orbit shifts and the glass's ε∞, which are VASP's.", "check_against_measurements": {"summary": "This method failed its check, against 20 barriers for holes by photoemission on MoS₂ and WS₂ of one or more layers. A change of insulator was 1.31 eV off (root mean square), where 0.5 was allowed and predicting no change gives 1.28. The values were 1.0 eV off, and the worst, one each of TiO₂ and ZnO, 2.5 eV. Three changes of channel on silica were 0.95 eV off, against 0.57. Six conduction edges by internal photoemission were from 0.4 eV too low to 1.4 eV too high. These figures are from before hydrogen was tethered to the anions in the melt. The channel's gap, which the barrier for electrons subtracts, is unchecked, as are the density, the permittivity and the bonds.", "properties": {}}, "caveats": ["The barriers rest on the dipoles of the film's faces, which the potential and the assumed amount of hydrogen set, and the standard errors leave that out. The potential feels no long-range field, and nothing keeps a film unpolarised. So a stack's barriers are for the film's middle, between faces whose own can differ by 2 eV. An insulator that is grown on a sheet may meet it quite differently, and its screening of the sheet's gap isn't included.", "A stack has a gap if r²SCAN gives it over 0.3 eV at its one k-point. The others are averaged in, and the mean is unsound if they are the majority.", "By our own rule, a cell is partly crystallised if its cations' strongest Bragg peak is over half a perfect crystal's. Glassy ones have 0.15 to 0.4 of it, and some lie between.", "The hybrid's gaps of these glasses can miss those of real films by about 2 eV either way. Silica's is 9.9 eV against a measured 8.9 (Afanas'ev and Stesmans, 2000).", "The quick quench leaves defects in some films, such as molecules of water, or silicon with under four anions."], "this_stack": {"electron_barrier_ev": -1.082, "hole_barrier_ev": 5.022, "r2scan_gap_at_one_k_point_ev": 0.174}, "mean_of_all_stacks": {"electron_barrier_ev": -0.627, "hole_barrier_ev": 4.566, "percent_with_a_gap": 93.75}, "partly_crystallised": false, "strongest_bragg_peak_of_the_cations": 0.163, "closest_pair_across_without_hydrogen": {"atoms": "Se–O", "angstrom": 3.05}, "hydrogens_on_no_anion": 0, "oxygens_with_two_or_more_hydrogens": 1, "quench_ps": 14.7, "structure_from_learned_potential": {"lattice_angstrom": [[11.424, 0.0, 0.0], [-5.712, 9.894, 0.0], [0.0, 0.0, 26.474]], "sites_fractional": [["W", 0.1767, 0.6412, 0.0483], ["Se", 0.8443, 0.309, 0.9859], ["Se", 0.8432, 0.3083, 0.1119], ["W", 0.3448, 0.9759, 0.0494], ["Se", 0.0097, 0.6424, 0.9861], ["Se", 0.011, 0.6408, 0.1111], ["W", 0.1775, 0.1428, 0.05], ["Se", 0.8435, 0.8081, 0.9868], ["Se", 0.844, 0.809, 0.1121], ["W", 0.3439, 0.4753, 0.0492], ["Se", 0.0114, 0.1424, 0.9868], ["Se", 0.0095, 0.1423, 0.1123], ["W", 0.5103, 0.808, 0.0482], ["Se", 0.1773, 0.4744, 0.986], ["Se", 0.1771, 0.4761, 0.1118], ["W", 0.5107, 0.3089, 0.0495], ["Se", 0.1787, 0.9764, 0.9879], ["Se", 0.1774, 0.975, 0.1124], ["W", 0.6767, 0.6413, 0.0494], ["Se", 0.3437, 0.3082, 0.9867], ["Se", 0.3442, 0.3097, 0.1126], ["W", 0.844, 0.9755, 0.0491], ["Se", 0.5107, 0.641, 0.9859], ["Se", 0.5103, 0.6429, 0.112], ["W", 0.6771, 0.1424, 0.0489], ["Se", 0.344, 0.8094, 0.9857], ["Se", 0.3435, 0.8074, 0.1106], ["W", 0.8433, 0.4748, 0.0488], ["Se", 0.5103, 0.1425, 0.9864], ["Se", 0.5108, 0.1418, 0.1121], ["W", 0.0103, 0.8082, 0.0494], ["Se", 0.6765, 0.4751, 0.9862], ["Se", 0.6776, 0.4753, 0.1124], ["W", 0.0103, 0.3089, 0.0492], ["Se", 0.6782, 0.976, 0.9858], ["Se", 0.6757, 0.9739, 0.1106], ["O", 0.63, 0.1996, 0.2295], ["Ge", 0.8271, 0.8782, 0.5136], ["Ge", 0.9295, 0.9073, 0.7792], ["Ga", 0.6384, 0.4628, 0.6577], ["O", 0.8019, 0.1672, 0.6302], ["Ge", 0.4376, 0.0571, 0.7066], ["Ge", 0.1755, 0.7813, 0.7349], ["O", 0.4055, 0.7269, 0.509], ["O", 0.9794, 0.2295, 0.7259], ["O", 0.8732, 0.0363, 0.5449], ["O", 0.7637, 0.544, 0.7254], ["Ge", 0.2818, 0.7677, 0.3588], ["Ge", 0.1379, 0.2556, 0.6175], ["O", 0.9602, 0.505, 0.2721], ["O", 0.919, 0.0323, 0.8148], ["Ga", 0.0252, 0.5855, 0.5125], ["Ga", 0.6983, 0.1442, 0.4748], ["O", 0.2069, 0.6803, 0.2138], ["O", 0.4052, 0.9483, 0.3615], ["O", 0.0856, 0.9284, 0.7957], ["O", 0.5789, 0.354, 0.5928], ["O", 0.5153, 0.9611, 0.6993], ["O", 0.7877, 0.4296, 0.6505], ["O", 0.7899, 0.0859, 0.2136], ["Ga", 0.027, 0.7921, 0.3538], ["O", 0.838, 0.977, 0.3498], ["O", 0.2839, 0.6537, 0.3999], ["O", 0.0463, 0.5243, 0.8665], ["O", 0.4376, 0.6213, 0.2408], ["Ga", 0.4222, 0.144, 0.4841], ["O", 0.7305, 0.9078, 0.6377], ["O", 0.4449, 0.5463, 0.4543], ["O", 0.1377, 0.7786, 0.5248], ["Ga", 0.6196, 0.156, 0.813], ["O", 0.0715, 0.3476, 0.3823], ["O", 0.9788, 0.8832, 0.5149], ["O", 0.0906, 0.7072, 0.7918], ["O", 0.1158, 0.51, 0.4801], ["Ge", 0.2011, 0.3415, 0.3495], ["Ga", 0.7334, 0.0231, 0.5864], ["Ga", 0.3103, 0.3651, 0.7188], ["Ge", 0.0831, 0.4079, 0.7131], ["O", 0.0323, 0.9625, 0.8956], ["Ga", 0.8762, 0.0571, 0.6782], ["O", 0.7529, 0.8685, 0.4547], ["Ga", 0.7591, 0.8374, 0.3051], ["O", 0.6688, 0.0659, 0.4132], ["O", 0.2344, 0.4654, 0.7537], ["Ga", 0.4813, 0.3161, 0.7631], ["O", 0.5204, 0.7398, 0.753], ["O", 0.1779, 0.234, 0.2973], ["Ga", 0.3203, 0.605, 0.4601], ["Ga", 0.8733, 0.1423, 0.7821], ["O", 0.2768, 0.9577, 0.7333], ["O", 0.0926, 0.0157, 0.2363], ["Ga", 0.34, 0.6516, 0.7683], ["O", 0.6148, 0.2152, 0.3362], ["Ge", 0.9535, 0.8554, 0.2431], ["O", 0.2589, 0.6973, 0.7177], ["O", 0.2583, 0.2613, 0.3953], ["O", 0.1939, 0.3689, 0.6705], ["O", 0.0316, 0.7292, 0.6958], ["O", 0.1826, 0.8273, 0.8826], ["Ga", 0.5476, 0.3214, 0.3692], ["Ge", 0.167, 0.6884, 0.8468], ["O", 0.452, 0.1431, 0.6531], ["O", 0.6076, 0.7052, 0.3315], ["O", 0.8019, 0.8583, 0.2355], ["O", 0.0438, 0.3111, 0.5808], ["Ge", 0.1521, 0.9524, 0.857], ["O", 0.6271, 0.008, 0.5314], ["O", 0.3062, 0.107, 0.8525], ["Ga", 0.381, 0.7463, 0.2353], ["Ga", 0.0616, 0.8382, 0.4651], ["Ga", 0.2929, 0.0158, 0.3913], ["Ga", 0.5355, 0.2424, 0.2728], ["O", 0.5365, 0.3798, 0.3075], ["O", 0.9046, 0.6021, 0.3597], ["O", 0.4798, 0.3839, 0.698], ["O", 0.5761, 0.9833, 0.8064], ["O", 0.2116, 0.0383, 0.4547], ["Ga", 0.9892, 0.3739, 0.4342], ["O", 0.8843, 0.7697, 0.6174], ["Ga", 0.9162, 0.5379, 0.6977], ["O", 0.8852, 0.2412, 0.4837], ["O", 0.6336, 0.9986, 0.3036], ["Ge", 0.6904, 0.3945, 0.5409], ["O", 0.1716, 0.0002, 0.3408], ["Ge", 0.6349, 0.0516, 0.2395], ["O", 0.3724, 0.8796, 0.5813], ["O", 0.145, 0.4315, 0.2886], ["Ga", 0.8883, 0.3516, 0.6157], ["Ga", 0.9982, 0.2068, 0.521], ["Ge", 0.2359, 0.9073, 0.572], ["O", 0.6238, 0.2428, 0.5047], ["O", 0.4203, 0.3041, 0.4912], ["O", 0.6129, 0.6053, 0.6421], ["O", 0.3283, 0.0795, 0.5493], ["O", 0.6769, 0.5245, 0.5108], ["O", 0.3576, 0.123, 0.2607], ["O", 0.6002, 0.258, 0.8607], ["O", 0.3179, 0.6963, 0.8324], ["Ge", 0.5308, 0.4659, 0.4702], ["O", 0.9553, 0.843, 0.4091], ["O", 0.4234, 0.9816, 0.4749], ["O", 0.6893, 0.7696, 0.5514], ["O", 0.2994, 0.2475, 0.7672], ["O", 0.1729, 0.8222, 0.4035], ["O", 0.4968, 0.9125, 0.2112], ["Ge", 0.8793, 0.946, 0.408], ["Ge", 0.2093, 0.102, 0.2856], ["O", 0.5627, 0.4716, 0.8011], ["O", 0.1686, 0.2594, 0.5021], ["O", 0.7993, 0.7479, 0.8004], ["O", 0.9969, 0.7393, 0.2184], ["O", 0.535, 0.1866, 0.7555], ["Ge", 0.448, 0.889, 0.5217], ["Ge", 0.0812, 0.669, 0.2523], ["Ge", 0.7266, 0.7546, 0.6149], ["O", 0.447, 0.1746, 0.4107], ["O", 0.3621, 0.4843, 0.3462], ["Ga", 0.0159, 0.8731, 0.6607], ["O", 0.8328, 0.3808, 0.4238], ["O", 0.9353, 0.6354, 0.466], ["O", 0.2952, 0.2849, 0.6022], ["Ge", 0.5893, 0.0585, 0.3571], ["O", 0.8145, 0.2467, 0.8144], ["O", 0.6433, 0.4665, 0.4157], ["O", 0.3709, 0.7329, 0.3087], ["O", 0.7583, 0.0116, 0.7349], ["O", 0.7953, 0.4934, 0.828], ["O", 0.1508, 0.7548, 0.312], ["O", 0.9123, 0.8027, 0.3062], ["Ga", 0.9244, 0.4378, 0.8171], ["O", 0.0268, 0.4674, 0.6603], ["Ge", 0.7296, 0.5784, 0.7858], ["O", 0.936, 0.9276, 0.7127], ["O", 0.9957, 0.0948, 0.4386], ["O", 0.1756, 0.9343, 0.6276], ["Ge", 0.4467, 0.621, 0.3069], ["Ge", 0.5832, 0.9113, 0.7486], ["Ge", 0.173, 0.1735, 0.4489], ["O", 0.9781, 0.4624, 0.7502], ["Ge", 0.8298, 0.5296, 0.4156], ["Ga", 0.3972, 0.2072, 0.6012], ["O", 0.87, 0.4457, 0.5535], ["O", 0.0256, 0.0922, 0.6392], ["H", 0.9174, 0.5159, 0.3027], ["H", 0.1383, 0.3747, 0.2604], ["H", 0.0612, 0.436, 0.2891], ["H", 0.8029, 0.0078, 0.218], ["H", 0.7137, 0.417, 0.8449], ["H", 0.2905, 0.1567, 0.8253], ["H", 0.5052, 0.224, 0.8681], ["H", 0.9867, 0.9995, 0.8756]]}, "structure_after_r2scan": {"lattice_angstrom": [[11.424, 0.0, 0.0], [-5.712, 9.894, 0.0], [0.0, 0.0, 26.474]], "sites_fractional": [["W", 0.1841, 0.6102, 0.0497], ["Se", 0.8519, 0.2779, 0.9868], ["Se", 0.8504, 0.2782, 0.1134], ["W", 0.3524, 0.9446, 0.0504], ["Se", 0.0179, 0.612, 0.9868], ["Se", 0.018, 0.6099, 0.1128], ["W", 0.1847, 0.1116, 0.0513], ["Se", 0.8514, 0.7772, 0.9875], ["Se", 0.8521, 0.7785, 0.1134], ["W", 0.3517, 0.4445, 0.0504], ["Se", 0.0189, 0.113, 0.9881], ["Se", 0.017, 0.1113, 0.1141], ["W", 0.5186, 0.777, 0.0492], ["Se", 0.1846, 0.4435, 0.9871], ["Se", 0.1851, 0.4453, 0.1136], ["W", 0.5183, 0.2777, 0.0504], ["Se", 0.1863, 0.9465, 0.9887], ["Se", 0.1857, 0.9441, 0.1141], ["W", 0.6845, 0.6108, 0.0504], ["Se", 0.3508, 0.2771, 0.9875], ["Se", 0.3523, 0.2785, 0.114], ["W", 0.8517, 0.9447, 0.0502], ["Se", 0.5182, 0.6096, 0.9867], ["Se", 0.5184, 0.6118, 0.1134], ["W", 0.6848, 0.1111, 0.05], ["Se", 0.3511, 0.7777, 0.9866], ["Se", 0.352, 0.7759, 0.112], ["W", 0.8513, 0.4444, 0.0498], ["Se", 0.5178, 0.111, 0.987], ["Se", 0.5184, 0.111, 0.1133], ["W", 0.0187, 0.778, 0.0505], ["Se", 0.6842, 0.4445, 0.987], ["Se", 0.6852, 0.4443, 0.1135], ["W", 0.0178, 0.2785, 0.0507], ["Se", 0.6858, 0.9449, 0.9865], ["Se", 0.6836, 0.9429, 0.1124], ["O", 0.6297, 0.2095, 0.2308], ["Ge", 0.8228, 0.8847, 0.5133], ["Ge", 0.933, 0.9181, 0.7799], ["Ga", 0.6365, 0.4713, 0.658], ["O", 0.801, 0.1782, 0.6288], ["Ge", 0.4384, 0.0676, 0.7064], ["Ge", 0.1764, 0.7888, 0.7347], ["O", 0.4052, 0.7378, 0.507], ["O", 0.9782, 0.238, 0.7248], ["O", 0.8709, 0.0436, 0.5447], ["O", 0.7655, 0.5559, 0.7254], ["Ge", 0.2796, 0.773, 0.3571], ["Ge", 0.1386, 0.265, 0.6167], ["O", 0.9602, 0.5088, 0.2734], ["O", 0.9252, 0.0457, 0.814], ["Ga", 0.0246, 0.5932, 0.5123], ["Ga", 0.6983, 0.1555, 0.4741], ["O", 0.2042, 0.6811, 0.2148], ["O", 0.4004, 0.9535, 0.363], ["O", 0.0863, 0.9324, 0.7958], ["O", 0.5781, 0.3628, 0.5927], ["O", 0.5203, 0.9758, 0.6974], ["O", 0.7859, 0.439, 0.6504], ["O", 0.7902, 0.0953, 0.2164], ["Ga", 0.0223, 0.7979, 0.3536], ["O", 0.8298, 0.9783, 0.3486], ["O", 0.2748, 0.6574, 0.3994], ["O", 0.0504, 0.5287, 0.8643], ["O", 0.4376, 0.6286, 0.2399], ["Ga", 0.4181, 0.1537, 0.4836], ["O", 0.7317, 0.9188, 0.6379], ["O", 0.4436, 0.555, 0.4539], ["O", 0.1344, 0.7854, 0.5248], ["Ga", 0.6179, 0.164, 0.8134], ["O", 0.0668, 0.3522, 0.3814], ["O", 0.9733, 0.8871, 0.5142], ["O", 0.0918, 0.7121, 0.7911], ["O", 0.1147, 0.5171, 0.4798], ["Ge", 0.1955, 0.3472, 0.347], ["Ga", 0.7319, 0.0324, 0.5862], ["Ga", 0.309, 0.3728, 0.7186], ["Ge", 0.0822, 0.4169, 0.7119], ["O", 0.0301, 0.9558, 0.8968], ["Ga", 0.8787, 0.0653, 0.6786], ["O", 0.7452, 0.8724, 0.455], ["Ga", 0.7568, 0.8394, 0.3031], ["O", 0.6637, 0.0714, 0.4138], ["O", 0.2333, 0.4736, 0.7527], ["Ga", 0.4814, 0.3258, 0.7642], ["O", 0.5214, 0.7502, 0.75], ["O", 0.1726, 0.2349, 0.2966], ["Ga", 0.318, 0.613, 0.4591], ["Ga", 0.8737, 0.1517, 0.7819], ["O", 0.2791, 0.965, 0.7337], ["O", 0.0944, 0.0154, 0.2362], ["Ga", 0.3418, 0.6597, 0.7661], ["O", 0.6111, 0.224, 0.3382], ["Ge", 0.9505, 0.8572, 0.2409], ["O", 0.259, 0.705, 0.7158], ["O", 0.2525, 0.2681, 0.3941], ["O", 0.1929, 0.3767, 0.6699], ["O", 0.0325, 0.7383, 0.6955], ["O", 0.1889, 0.833, 0.8814], ["Ga", 0.5394, 0.3281, 0.3693], ["Ge", 0.1703, 0.6938, 0.8461], ["O", 0.4463, 0.1544, 0.6538], ["O", 0.6051, 0.7094, 0.3308], ["O", 0.8004, 0.8632, 0.2338], ["O", 0.0446, 0.3195, 0.5801], ["Ge", 0.1533, 0.9556, 0.8576], ["O", 0.6261, 0.0176, 0.5307], ["O", 0.3054, 0.1112, 0.852], ["Ga", 0.3807, 0.7533, 0.2331], ["Ga", 0.0559, 0.8423, 0.4639], ["Ga", 0.2868, 0.0195, 0.3919], ["Ga", 0.5346, 0.2515, 0.2734], ["O", 0.5331, 0.3891, 0.3076], ["O", 0.9001, 0.6075, 0.3596], ["O", 0.4799, 0.3945, 0.6988], ["O", 0.575, 0.992, 0.8049], ["O", 0.2049, 0.0448, 0.4544], ["Ga", 0.988, 0.3816, 0.4337], ["O", 0.8827, 0.7787, 0.6183], ["Ga", 0.9158, 0.5475, 0.6973], ["O", 0.8843, 0.2497, 0.4836], ["O", 0.6275, 0.0055, 0.3041], ["Ge", 0.6889, 0.4042, 0.5404], ["O", 0.1625, 0.0034, 0.3427], ["Ge", 0.6328, 0.0601, 0.2396], ["O", 0.3718, 0.8894, 0.5801], ["O", 0.1379, 0.4298, 0.2872], ["Ga", 0.8856, 0.3615, 0.6152], ["Ga", 0.9963, 0.2142, 0.5209], ["Ge", 0.2338, 0.9151, 0.5713], ["O", 0.623, 0.2521, 0.5044], ["O", 0.4241, 0.3163, 0.494], ["O", 0.6113, 0.6136, 0.6422], ["O", 0.3247, 0.0875, 0.5486], ["O", 0.6774, 0.5365, 0.5112], ["O", 0.3573, 0.1226, 0.2677], ["O", 0.599, 0.269, 0.8592], ["O", 0.3221, 0.7062, 0.8297], ["Ge", 0.5304, 0.4763, 0.4708], ["O", 0.9441, 0.843, 0.4089], ["O", 0.4194, 0.9914, 0.4746], ["O", 0.6862, 0.7787, 0.5522], ["O", 0.2991, 0.2569, 0.7674], ["O", 0.1652, 0.8275, 0.4048], ["O", 0.4949, 0.9217, 0.2115], ["Ge", 0.8688, 0.9466, 0.407], ["Ge", 0.2048, 0.1029, 0.2865], ["O", 0.5642, 0.4829, 0.8008], ["O", 0.1639, 0.2639, 0.4997], ["O", 0.7979, 0.7599, 0.7997], ["O", 0.9924, 0.7386, 0.2178], ["O", 0.5351, 0.1963, 0.7551], ["Ge", 0.4473, 0.8993, 0.5205], ["Ge", 0.0787, 0.6725, 0.2521], ["Ge", 0.725, 0.7638, 0.6155], ["O", 0.4387, 0.1821, 0.411], ["O", 0.3567, 0.4902, 0.3452], ["Ga", 0.0163, 0.8816, 0.661], ["O", 0.83, 0.386, 0.4235], ["O", 0.9321, 0.6393, 0.4659], ["O", 0.2959, 0.2953, 0.6011], ["Ge", 0.5852, 0.066, 0.3573], ["O", 0.8128, 0.2556, 0.8128], ["O", 0.6398, 0.4725, 0.4163], ["O", 0.3692, 0.7389, 0.308], ["O", 0.7596, 0.0198, 0.7347], ["O", 0.7986, 0.5068, 0.8278], ["O", 0.1475, 0.7606, 0.3124], ["O", 0.9096, 0.8067, 0.3048], ["Ga", 0.9243, 0.446, 0.8163], ["O", 0.0256, 0.4765, 0.659], ["Ge", 0.731, 0.5904, 0.7858], ["O", 0.9399, 0.9387, 0.7129], ["O", 0.9856, 0.0968, 0.4371], ["O", 0.1747, 0.9415, 0.6272], ["Ge", 0.4445, 0.6266, 0.3058], ["Ge", 0.5838, 0.9218, 0.7471], ["Ge", 0.1621, 0.1761, 0.446], ["O", 0.9758, 0.4691, 0.7489], ["Ge", 0.826, 0.5344, 0.4154], ["Ga", 0.3967, 0.2164, 0.5998], ["O", 0.8681, 0.4543, 0.5534], ["O", 0.0267, 0.1015, 0.6387], ["H", 0.9148, 0.5191, 0.3032], ["H", 0.1292, 0.3748, 0.2581], ["H", 0.0564, 0.4396, 0.2882], ["H", 0.7999, 0.0149, 0.2175], ["H", 0.7181, 0.4337, 0.8461], ["H", 0.2869, 0.1616, 0.8259], ["H", 0.507, 0.2319, 0.8715], ["H", 0.9936, 0.008, 0.8813]]}, "definitions": "The barrier for holes is the channel's valence edge less the insulator's, and that for electrons is the insulator's conduction edge less the channel's. By our own rule, the glass's valence edge passes over one filled level for every 20 anions, which in oxides usually puts it 0.2 to 0.7 eV under the highest, and with nitrogen can put it further. Its conduction edge passes over up to as many empty levels that are spread over fewer than ten atoms.", "run_times": ["r²SCAN and HSE06 on the channel in our DFT code, 2 runs (3 to 12 atoms): 24 to 45 s each on 16 vCPUs (AMD EPYC, Intel Xeon).", "melt, quench and vibrations of the glass with PET-MAD, 6 runs (121 atoms): 2,580 to 3,208 s each on 4 vCPUs (AMD EPYC).", "r²SCAN relaxation of the glass in our DFT code, 6 runs (121 atoms): 182 to 1,149 s each on 16 vCPUs (AMD EPYC, Intel Xeon).", "levels of the glass in our DFT code, once with HSE06 and twice with dielectric-dependent PBE0, 6 runs (121 atoms): 630 to 1,525 s each on 16 vCPUs (AMD EPYC, Intel Xeon).", "melt and quench of the film with PET-MAD, 16 runs (155 atoms): 2,557 to 3,363 s each on 4 vCPUs (AMD EPYC).", "relaxation of the sheet on the film with PET-MAD and D3, 16 runs (191 atoms): 334 to 988 s each on 4 vCPUs (AMD EPYC).", "r²SCAN+rVV10 relaxation of the stack in our DFT code, 16 runs (191 atoms): 135 to 217 s each on 16 vCPUs (AMD EPYC, Intel Xeon)."]}